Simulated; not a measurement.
{"formula": "LiAg2CaBr6", "space_group": "P-1", "property": "magnetic ground state among collinear orders", "method": {"name": "r²SCAN+rVV10", "program": "dft", "known_error": "On insulators without a U in our tests, it told rightly whether a magnet has a net moment or is an antiferromagnet in 124 of 135, missed measured ordered moments by 0.4 μB on average, and gave an order to 9 of 22 that really have none. Its competing phases and elements may have used any of our builds. Put on one zero, their energies agreed within 0.13 meV per atom in nine of ten, but about one magnetic run in fifty ended in another state."}, "notes": ["The moments are spins alone, and a site's is that within a sphere whose radius is about 0.4 of its atom's shortest bond.", "A label such as Br1 counts that element's sites, in the structure's order."], "caution": "Some of these results are doubtful; see the notes after them.", "values": {"magnetic_order": "antiferromagnetic", "kind_of_order_is_decided_in_this_method": false, "net_moment_μB_per_formula_unit": 0.0, "site_moments_μB": {"Ag": [0.15, -0.15], "Br1": [0.06, -0.06], "Br2": [0.06, -0.06], "Br3": [0.1, -0.1]}, "list_of_orders": [{"order": "the ground state's order (spins opposed in none of the Ag–Ag pairs at 3.97 Å, all at 4.03 Å and all at 6.69 Å)", "energy_meV_per_magnetic_atom": -1.3}, {"order": "spins opposed in all of the Ag–Ag pairs at 3.97 Å, none at 4.03 Å and none at 6.69 Å", "energy_meV_per_magnetic_atom": -1.0}, {"order": "spins opposed in all of the Ag–Ag pairs at 3.97 Å, none at 4.03 Å and all at 6.69 Å", "energy_meV_per_magnetic_atom": -0.6}, {"order": "spins opposed in none of the Ag–Ag pairs at 3.97 Å, all at 4.03 Å and none at 6.69 Å", "energy_meV_per_magnetic_atom": -0.3}, {"order": "parallel spins", "energy_meV_per_magnetic_atom": 0}]}, "structure": {"cell": {"a": 6.849, "b": 6.908, "c": 7.434, "alpha": 89.48, "beta": 116.95, "gamma": 117.81}, "sites": [["Li", "1a", 0, 0, 0], ["Ag", "2i", 0.3437, 0.1825, 0.521], ["Ca", "1g", 0, 0.5, 0.5], ["Br", "2i", 0.153, 0.389, 0.2354], ["Br", "2i", 0.1815, 0.2502, 0.7655], ["Br", "2i", 0.5046, 0.9144, 0.7359]], "relaxed_in": "r²SCAN+rVV10", "starting_structure": "a calculated one from the Alexandria database"}, "ground_state": {"method": "r²SCAN+rVV10", "program": "dft", "energy_above_hull_meV_per_atom": 40}, "notes_on_the_results": {"notes": ["By their coarse meshes of k-points, the list's energies can be several meV off.", "The magnetic order is undecided, since the lowest states are too close to rank with confidence. One of them has a net moment of 1.0 μB per formula unit, and the values are for another. Spins are parallel out to 3.97 Å, and opposed in all of the Ag–Ag pairs at 4.03 Å and in none at 4.09 Å. The spins form alternating (102) layers, 2.3 Å apart.", "This is the lowest state found from 17 collinear starts. The list's distances and energies, per Ag, are from rougher runs with fewer k-points, on the structure relaxed from parallel spins. With the full k-points, and relaxed only where that promised a gain, this state lies 1.6 meV per Ag below parallel spins. Relaxing this order promised next to no gain, so its structure is the one to which the parallel start relaxed. The list leaves out further states, from −0.2 up.", "In r²SCAN+rVV10, a gap as narrow as this crystal's is often half the real one, or less."]}}